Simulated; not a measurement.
{"formula": "NaNbO3", "space_group": "Pmc2_1", "property": "Bader charges", "method": {"name": "r²SCAN, with Bader's analysis of the density", "program": "our DFT code", "known_error": "In our tests on over 100 crystals, our DFT code's and VASP's mean charges of an element differed by 0.01 e in the median, and by about 0.3 e at most, in perchlorates, where our DFT code's match a calculation with all the electrons."}, "notes": ["A Bader charge is not an oxidation state: in a salt it's usually smaller, and in an alloy it also counts how the atoms share the space.", "Our own script averages the atoms' charges, and gives any maximum of the density on a bond between two like atoms of a non-metal or metalloid to those atoms.", "The remaining notes are on the crystal's structure and ground state.", "The gap in r²SCAN is typically 20 to 30% too narrow, by our tests."], "values": {"mean_charges_e": {"Na": 0.89, "Nb": 2.87, "O": -1.26}, "mean_basin_volumes_Å3": {"Na": 8.1, "Nb": 9.0, "O": 14.1}}, "structure": {"cell": {"a": 7.735, "b": 5.51, "c": 5.579}, "sites": [["Na", "2a", 0, 0.2392, 0], ["Na", "2b", 0.5, 0.2405, 0.0354], ["Nb", "4c", 0.2506, 0.2564, 0.5156], ["O", "2a", 0, 0.1854, 0.4886], ["O", "2b", 0.5, 0.3172, 0.4646], ["O", "4c", 0.2174, 0.4591, 0.1947], ["O", "4c", 0.2847, 0.0417, 0.7726]], "relaxed_in": "r²SCAN", "starting_structure": "a calculated one from the Materials Project"}, "ground_state": {"method": "r²SCAN", "program": "our DFT code", "energy_above_hull_meV_per_atom": 0, "magnetic_order": "none"}, "run_times": {"this_property": ["Our DFT code, r²SCAN single point with Bader charges (20 atoms, 150 k-points): 45 s on 4 vCPUs (AMD EPYC)."]}}